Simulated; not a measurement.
{"formula": "Pb2CdOsO6", "space_group": "P2_1/c", "property": "Bader charges", "method": {"name": "r²SCAN, with Bader's analysis of the density", "program": "our DFT code", "known_error": "In our tests on over 100 crystals, our DFT code's and VASP's mean charges of an element differed by 0.01 e in the median, and by about 0.3 e at most, in perchlorates, where our DFT code's match a calculation with all the electrons."}, "notes": ["A Bader charge is not an oxidation state: in a salt it's usually smaller, and in an alloy it also counts how the atoms share the space.", "Our own script averages the atoms' charges, and gives any maximum of the density on a bond between two like atoms of a non-metal or metalloid to those atoms.", "Electrons between the atoms, as in an electride, count as an atom's unless the density has a maximum there.", "The values leave out spin–orbit coupling.", "The remaining notes are on the crystal's structure and ground state.", "Without a U, r²SCAN can turn an insulating oxide or halide with moments into a metal.", "The magnetic orders were compared without spin–orbit coupling, which is strong on Os, and can change which is lowest.", "r²SCAN can give a metal moments that are too large, or that the real one lacks, and can choose the wrong order."], "structure": {"cell": {"a": 5.691, "b": 5.895, "c": 9.922, "beta": 124.65}, "sites": [["Pb", "4e", 0.2381, 0.0409, 0.7446], ["Cd", "2a", 0, 0, 0], ["Os", "2d", 0.5, 0, 0.5], ["O", "4e", 0.184, 0.1801, 0.4624], ["O", "4e", 0.2689, 0.7324, 0.447], ["O", "4e", 0.3627, 0.0393, 0.2722]], "relaxed_in": "r²SCAN", "starting_structure": "a calculated one from the Alexandria database"}, "values": {"mean_charges_e": {"Pb": 1.47, "Cd": 1.36, "Os": 2.47, "O": -1.13}, "mean_basin_volumes_Å3": {"Pb": 19.4, "Cd": 13.8, "Os": 10.1, "O": 12.4}}, "ground_state": {"method": "r²SCAN", "program": "our DFT code", "energy_above_hull_meV_per_atom": 0, "magnetic_order": "ferromagnetic"}, "run_times": {"this_property": ["Our DFT code, r²SCAN single point with Bader charges (20 atoms, 576 k-points, spin-polarised): 53 s on 16 vCPUs (AMD EPYC)."]}}